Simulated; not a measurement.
{"series": "Mn adatoms on metals' fcc (100) faces", "what_changes": "the substrate's metal", "about": "These values are gathered from the members' own records, and the series may have further members that aren't given here. A pair of members is compared in the methods that have both. The methods disagree on it if two put it in opposite orders, each by more than any stated margin, and it's otherwise too close to tell if one is within that margin. Signs are counted likewise. A percentage is null where the mean size is within the margin. Agreement between methods doesn't show that they're right.", "quantities": [{"quantity": "barrier for hopping, in the easiest direction, in eV", "methods_and_checks": ["Plane-wave PAW in the DFT code. Sites and paths were searched on a learned potential that was corrected to each member's first method, and were converged in every semilocal one, while any hybrid's values are single points. A barrier for hopping is the highest saddle on the lowest route that was found from the adatom's lowest site to a copy of it, less that site's energy. On flat faces, mostly of metals, r²SCAN+rVV10's barriers have a median error of 26% against 87 measurements, which misses our mark of 20%."], "members": [{"member": "Al(100)", "r²SCAN+rVV10": 0.768, "PBEsol": 1.064, "RPBE": 0.854}, {"member": "Ni(100)", "RPBE": 0.463, "r²SCAN+rVV10": 0.51}, {"member": "Cu(100)", "r²SCAN+rVV10": 0.414, "PBEsol": 0.501, "RPBE": 0.409}, {"member": "Rh(100)", "note": "Its own record lists a doubt.", "r²SCAN+rVV10": 0.641, "PBEsol": 0.71, "RPBE": 0.592}, {"member": "Pd(100)", "note": "Its own record lists a doubt.", "PBEsol": 0.845, "r²SCAN+rVV10": 0.758, "RPBE": 0.729}, {"member": "Ag(100)", "r²SCAN+rVV10": 0.474, "PBEsol": 0.587, "RPBE": 0.462}, {"member": "Ir(100)", "r²SCAN+rVV10": 0.76, "PBEsol": 0.838, "RPBE": 0.7}, {"member": "Pt(100)", "r²SCAN+rVV10": 0.901, "PBEsol": 0.97, "RPBE": 0.827}, {"member": "Au(100)", "r²SCAN+rVV10": 0.747, "PBEsol": 0.884, "RPBE": 0.735}], "agreement": {"margin": 0.02, "RPBE against r²SCAN+rVV10": {"on_each_member's_sign": {"agree": 9, "disagree": 0}, "on_each_pair's_order": {"agree": 29, "disagree": 1, "too_close_to_tell": 6}, "mean_difference": -0.0224, "mean_absolute_difference_as_percent_of_the_mean_size": 6.3, "mean_absolute_difference_in_changes_between_members_as_percent_of_their_mean_size": 26.5}, "PBEsol against r²SCAN+rVV10": {"on_each_member's_sign": {"agree": 8, "disagree": 0}, "on_each_pair's_order": {"agree": 22, "disagree": 1, "too_close_to_tell": 5}, "mean_difference": 0.117, "mean_absolute_difference_as_percent_of_the_mean_size": 17.1, "mean_absolute_difference_in_changes_between_members_as_percent_of_their_mean_size": 38.8}}}, {"quantity": "barrier for exchange with a surface atom, in eV", "methods_and_checks": ["Plane-wave PAW in the DFT code. Sites and paths were searched on a learned potential that was corrected to each member's first method, and were converged in every semilocal one, while any hybrid's values are single points. In an exchange the adatom takes a surface atom's place, and that atom becomes the adatom. On flat faces, mostly of metals, r²SCAN+rVV10's barriers have a median error of 26% against 87 measurements, which misses our mark of 20%."], "members": [{"member": "Al(100)", "r²SCAN+rVV10": 0.302, "PBEsol": 0.101, "RPBE": 0.147}, {"member": "Cu(100)", "r²SCAN+rVV10": 1.008, "PBEsol": 0.916, "RPBE": 0.738}, {"member": "Pd(100)", "note": "Its own record lists a doubt.", "PBEsol": 0.805, "r²SCAN+rVV10": 0.886, "RPBE": 0.631}, {"member": "Ag(100)", "r²SCAN+rVV10": 0.595, "PBEsol": 0.567, "RPBE": 0.333}, {"member": "Pt(100)", "r²SCAN+rVV10": 0.762, "PBEsol": 0.734, "RPBE": 0.544}, {"member": "Au(100)", "r²SCAN+rVV10": 0.228, "PBEsol": 0.269, "RPBE": 0.09}], "agreement": {"margin": 0.02, "all methods": {"on_each_member's_sign": {"agree": 6, "disagree": 0}, "on_each_pair's_order": {"agree": 14, "disagree": 1}}, "PBEsol against r²SCAN+rVV10": {"on_each_member's_sign": {"agree": 6, "disagree": 0}, "on_each_pair's_order": {"agree": 14, "disagree": 1}, "mean_difference": -0.0648, "mean_absolute_difference_as_percent_of_the_mean_size": 12.5, "mean_absolute_difference_in_changes_between_members_as_percent_of_their_mean_size": 25.0}, "RPBE against r²SCAN+rVV10": {"on_each_member's_sign": {"agree": 6, "disagree": 0}, "on_each_pair's_order": {"agree": 15, "disagree": 0}, "mean_difference": -0.216, "mean_absolute_difference_as_percent_of_the_mean_size": 34.3, "mean_absolute_difference_in_changes_between_members_as_percent_of_their_mean_size": 17.5}}}, {"quantity": "adsorption energy, in eV", "methods_and_checks": ["Plane-wave PAW in the DFT code. Sites and paths were searched on a learned potential that was corrected to each member's first method, and were converged in every semilocal one, while any hybrid's values are single points. An adsorption energy is from the clean slab and the free atom, and is negative where the atom binds. Against 26 measured adsorption energies of metal atoms, nearly all on metals, r²SCAN+rVV10's median error is 26% (0.53 eV; always guessing the measured median gives 15%), and it binds too strongly in 21. That misses our mark of 10%."], "members": [{"member": "Al(100)", "r²SCAN+rVV10": -2.669, "PBEsol": -3.345, "RPBE": -2.55}, {"member": "Ni(100)", "RPBE": -3.126, "r²SCAN+rVV10": -3.809}, {"member": "Cu(100)", "r²SCAN+rVV10": -2.823, "PBEsol": -3.044, "RPBE": -2.152}, {"member": "Rh(100)", "note": "Its own record lists a doubt.", "r²SCAN+rVV10": -4.22, "PBEsol": -4.49, "RPBE": -3.497}, {"member": "Pd(100)", "note": "Its own record lists a doubt.", "PBEsol": -4.552, "r²SCAN+rVV10": -4.236, "RPBE": -3.534}, {"member": "Ag(100)", "r²SCAN+rVV10": -2.3, "PBEsol": -2.559, "RPBE": -1.707}, {"member": "Ir(100)", "r²SCAN+rVV10": -4.818, "PBEsol": -5.024, "RPBE": -4.026}, {"member": "Pt(100)", "r²SCAN+rVV10": -5.043, "PBEsol": -5.209, "RPBE": -4.199}, {"member": "Au(100)", "r²SCAN+rVV10": -3.431, "PBEsol": -3.66, "RPBE": -2.718}], "agreement": {"margin": 0.02, "all methods": {"on_each_member's_sign": {"agree": 9, "disagree": 0}, "on_each_pair's_order": {"agree": 34, "disagree": 1, "too_close_to_tell": 1}}, "RPBE against r²SCAN+rVV10": {"on_each_member's_sign": {"agree": 9, "disagree": 0}, "on_each_pair's_order": {"agree": 34, "disagree": 1, "too_close_to_tell": 1}, "mean_difference": 0.649, "mean_absolute_difference_as_percent_of_the_mean_size": 17.5, "mean_absolute_difference_in_changes_between_members_as_percent_of_their_mean_size": 17.3}, "PBEsol against r²SCAN+rVV10": {"on_each_member's_sign": {"agree": 8, "disagree": 0}, "on_each_pair's_order": {"agree": 26, "disagree": 1, "too_close_to_tell": 1}, "mean_difference": -0.293, "mean_absolute_difference_as_percent_of_the_mean_size": 7.9, "mean_absolute_difference_in_changes_between_members_as_percent_of_their_mean_size": 12.3}}}]}